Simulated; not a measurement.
{"formula": "Fe2RhPt", "space_group": "Cmmm", "property": "electric field gradients and quadrupole couplings", "method": {"name": "r²SCAN", "program": "dft", "known_error": "These runs use the DFT code's usual PAW data, as the ground state did."}, "notes": ["The gradients are for atoms at rest. Vzz is the tensor's principal value of largest size.", "Spin–orbit coupling is left out, which can move the gradients at and beside Pt. In our tests it moved some heavy elements' by next to nothing, and Bi's in Bi₂Se₃ by over half.", "We haven't compared a gradient at Pt with measurement, so the known error doesn't cover it.", "The gradients are those of the magnetic state, whose order, uneven filling of the orbitals or slight distortion can give a site a gradient or an asymmetry that the structure's symmetry forbids. Where it makes a site's atoms differ, the largest is given.", "The remaining notes are on the crystal's structure and ground state.", "r²SCAN puts the magnetic metals Cr, Fe and Co too low in energy beside many of their compounds, so one that has been made can seem unstable, most of all where that element is among its competing phases.", "r²SCAN can give a metal moments that are too large, or that the real one lacks, and can choose the wrong order."], "caution": "Some of these results are doubtful; see the notes after them.", "structure": {"cell": {"a": 5.584, "b": 6.949, "c": 2.791}, "sites": [["Fe", "4e", 0.25, 0.25, 0], ["Rh", "2c", 0.5, 0, 0.5], ["Pt", "2d", 0, 0, 0.5]], "relaxed_in": "r²SCAN", "starting_structure": "a calculated one from the Alexandria database"}, "values": {"sites": {"Fe": {"Vzz_1e21_V_per_m2": -1.78, "asymmetry": 0.68}, "Rh": {"Vzz_1e21_V_per_m2": 3.19, "asymmetry": 0.71}, "Pt": {"Vzz_1e21_V_per_m2": -6.39, "asymmetry": 0.49, "Vzz_axis": "along a (towards a neighbouring Rh)"}}}, "ground_state": {"method": "r²SCAN", "program": "dft", "energy_above_hull_meV_per_atom": 33, "magnetic_order": "antiferromagnetic"}, "notes_on_the_results": {"notes": ["By Löwdin's projections in the DFT code, Pt's d orbitals hold 9.02 electrons, and dxy + dx²−y² − (dxz + dyz)/2 − dz² is +0.02, with z along the axis of Vzz. These counts move charge from anions to cations, so they compare only between sites with like neighbours, and to about 0.03 electron. A positive imbalance makes Vzz more positive, but uneven p orbitals, which aren't counted, often outweigh it.", "The gradient at Pt is what is left of large parts that cancel.", "At Fe and Rh, a coarser mesh of k-points may change the gradient by up to a quarter, or by 0.04 × 10²¹ V/m² where it is small."]}, "run_times": {"this_property": ["r²SCAN single point with electric field gradients (8 atoms, 3,600 k-points, spin-polarised): 48 s on 16 vCPUs (AMD EPYC).", "r²SCAN single point with electric field gradients on a coarser k-mesh as a check (8 atoms, 1,764 k-points, spin-polarised): 41 s on 16 vCPUs (Intel Xeon).", "r²SCAN single point (8 atoms, 810 k-points, spin-polarised): 49 s on 16 vCPUs (Intel Xeon).", "Together these used 37 vCPU-minutes."]}}